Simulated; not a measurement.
{"formula": "Ho2Al3Ge4", "space_group": "Cmce", "property": "electric field gradients and quadrupole couplings", "method": {"name": "r²SCAN", "program": "our DFT code", "known_error": "In our tests on 74 crystals, 83 quadrupole couplings of various elements lay typically 10% from the measured ones, and within 25% four times in five, though small ones can be far off."}, "notes": ["The gradients are for atoms at rest. Vzz is the tensor's principal value of largest size. A coupling is the size of eQVzz/h, for the isotope's tabulated quadrupole moment Q (Stone, IAEA, INDC(NDS)-0833, 2021). A site's number counts its element's sites in the structure's order.", "In our tests on five metals of lanthanides with 4f in the core, each relaxed in both codes, our DFT code's and VASP's gradients at atoms other than the lanthanide and Pt differed by up to a quarter, and small ones and their asymmetries by more.", "Any hyperfine field from the 4f moments of Ho is left out.", "The remaining notes are on the crystal's structure and ground state.", "Ho is calculated as trivalent, with its 4f electrons held in the core, so their moment and levels are left out. Its PAW file is pslibrary's, regenerated with an added f projector that was set by agreement with VASP."], "caution": "Some of these results are doubtful; see the notes after them.", "values": {"sites": {"Ho": {"Vzz_1e21_V_per_m2": null}, "Al1": {"Vzz_1e21_V_per_m2": 2.23, "asymmetry": 0.68, "Vzz_axis": "at 85° to its shortest bond (to Ge)", "isotope": "27Al", "quadrupole_coupling_size_MHz": 7.92, "highest_NQR_line_MHz": 2.21}, "Al2": {"Vzz_1e21_V_per_m2": 2.47, "asymmetry": 0.8, "Vzz_axis": "at 90° to its shortest bond (to Ge)", "isotope": "27Al", "quadrupole_coupling_size_MHz": 8.76, "highest_NQR_line_MHz": 2.4}, "Ge1": {"Vzz_1e21_V_per_m2": 9.43, "asymmetry": 0.06, "isotope": "73Ge", "quadrupole_coupling_size_MHz": 44.7, "highest_NQR_line_MHz": 7.45}, "Ge2": {"Vzz_1e21_V_per_m2": 6.51, "asymmetry": 0.49, "isotope": "73Ge", "quadrupole_coupling_size_MHz": 30.9, "highest_NQR_line_MHz": 5.04}}}, "structure": {"cell": {"a": 6.004, "b": 14.591, "c": 7.801}, "sites": [["Ho", "8f", 0, 0.1144, 0.4191], ["Al", "4a", 0, 0, 0], ["Al", "8e", 0.25, 0.2845, 0.25], ["Ge", "8e", 0.25, 0.4559, 0.25], ["Ge", "8f", 0, 0.1865, 0.0547]], "relaxed_in": "r²SCAN", "starting_structure": "a calculated one from the Materials Project"}, "ground_state": {"method": "r²SCAN", "program": "our DFT code", "energy_above_hull_meV_per_atom": 59, "magnetic_order_without_4f_moments": "none"}, "notes_on_the_results": {"notes": ["In 10²¹ V/m², Vzz comes out as −3.51 (asymmetry 0.84) at Ho. That isn't given as a value, since the 4f electrons are frozen as a round shell, which leaves out their own gradient.", "By Löwdin's projections, Al1's p orbital along the axis of Vzz holds 0.60 electrons, and the two across it 0.68 each on average; Al2's p orbital along the axis of Vzz holds 0.60 electrons, and the two across it 0.70 each on average. These counts move charge from anions to cations, so they compare only between sites with like neighbours, and to about 0.03 electron. In our tests an imbalance of under 0.2 electron followed the gradient poorly.", "At Ge1 and Ge2, a coarser mesh of k-points may change the gradient by up to a quarter, or by 0.04 × 10²¹ V/m² where it is small.", "Where the asymmetry is near 1, Vzz's sign and axis say little."]}, "run_times": {"this_property": ["Our DFT code, r²SCAN single point with electric field gradients, 2 runs (18 atoms): 17 s (300 k-points) and 24 s (600 k-points) on 16 vCPUs (AMD EPYC).", "Our DFT code, r²SCAN single point (18 atoms, 300 k-points): 20 s on 16 vCPUs (AMD EPYC).", "Together these used 16 vCPU-minutes."]}}